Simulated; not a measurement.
{"property": "hyperfine couplings of a paramagnetic defect, as ESR and ENDOR would see them", "host": "bulk hexagonal BN", "formula": "BN", "defect": "C on a site of B next to N on a site of B", "symbol": "C_B–N_B", "charge": 0, "spin_S": "1/2", "method": "Every coupling is calculated by DFT, and not measured, in the plane-wave PAW program VASP 6.6.1 (a patched build), with the tensors as in Szász, Hornos, Marsman and Gali (Phys. Rev. B 88, 075202). Each is under its method's name: the screened hybrid HSE06; DD-PBE0, an unscreened hybrid with a share of 1/ε∞ = 0.262 of exact exchange (with ε∞ from r²SCAN in our DFT code); the meta-GGA r²SCAN; or the GGA PBEsol. With less exact exchange a trapped carrier tends to spread further. The cell has 168 sites, on the measured lattice (Wyckoff, Crystal Structures, volume 1, 1963), with the Γ point alone, a cutoff of 400 eV and the PAW files B, C and N. The starting structure and the spin came from an earlier search over sites, shapes and spins, in r²SCAN and HSE06 in our DFT code. HSE06 relaxed it at that spin, aiming at forces under 0.05 eV/Å. Each method was then made self-consistent at that one structure and spin, from HSE06's orbitals. The contact term includes VASP's perturbative term for the core's polarisation at B, C and N, which VASP finds with a GGA's potential in every method. The calculation is scalar-relativistic, with no spin–orbit coupling, and so has no g shift and no orbital term. It has no vibrations either. Nuclear spins, moments and abundances are from EasySpin's table, after Stone (IAEA INDC(NDS)-0658 and 0650).", "lab_check": "For nuclei other than transition-metal guests' own, the method passed its check against 73 measured couplings of 45 centres: HSE06's median error in a coupling's size was 7%, with 65 within 30%. DD-PBE0's was 7%, r²SCAN's 10% and PBEsol's 19%. HSE06's median error in 16 measured quadrupole couplings' sizes was 8%, and 58 of 71 centres had the point group of their source's model. Signs weren't checked, and many of the measured values were read from abstracts or from others' tables. Another 8 measured centres have no finished calculation.", "known_error": "In tests in HSE06 on a few centres, the largest coupling of the atom with the most spin changed by up to 7% in a cell twice as large (5 centres, in SiC, AlN, Si₃N₄ and HfO₂), by up to 3% with a higher cutoff and finer grids (9 centres), and by under 1% when relaxed further (10). In the first two of those tests, weaker couplings changed by up to 11% and 6%. All of those were at the Γ point. For five more centres in smaller cells of InGaZnO₄, In₂O₃ and ZnO, three of them at a mean-value point, the higher cutoff and finer grids changed none by over 4%. In narrower gaps the spin reaches further, and the errors are larger: for Se⁺ in Si, in PBEsol, 512 sites on a mesh changed the nearest Si's coupling by about 20%, and a weaker one by over a factor of two. Each PAW file was tested on a few small radicals or free ions, against all-electron X2C in PySCF in the same functional, with the coupling's operator by our own code. Each isotope below has VASP's error in a for the worst test with s-like spin, and for the worst with pure p or d spin, whose a comes from polarisation alone, where there was such a test. Those errors are percentages of the all-electron HSE06 value, and a positive one lies on the side away from zero. With p or d spin, much of r²SCAN's and PBEsol's difference from HSE06 in a is this error in the core's treatment, so b and the atoms' spins compare the functionals more fairly. The field gradients weren't tested in that way. Quadrupole couplings of B, Zn, Ga, Ge and In may be somewhat off. Searching 61 defects again, with three times the random moves, found a lower state at 7 of their 183 stable charges (4%).", "definitions": "Couplings are for H = S·A·I, with the state's whole spin S, and include the sign of the isotope's magnetic moment. The isotropic part a is the contact term. The axial part b is half of the dipolar principal value of largest size, so an axial tensor has a + 2b along its axis and a − b across it. At g = 2, 28.0 MHz splits a line by 1 mT. Vzz is the electric field gradient's principal value of largest size, and η is |Vxx − Vyy|/|Vzz|. In the methods other than HSE06, b and Vzz are from the principal values whose axes lie nearest to HSE06's. An atom's spin is the net spin, in electrons, of all the space that is nearer to it than to any other atom, so a vacancy's is shared among its neighbours. The parts by angular momentum are those within its PAW sphere, which misses much of a diffuse orbital and can take in some of a neighbour's. Places are in Å from the defect's middle. They and the axes are in the Cartesian frame of the primitive cell below. A small v is a vacancy.", "structure_in_HSE06": {"in_words": "One N lies 0.70 Å from a 3-fold site of B, with 2 N at 1.40 to 1.41 Å. One C lies on a 3-fold site of B, with 3 N at 1.28 to 1.42 Å. Those two atoms are 2.89 Å apart.", "atoms_as_element_x_y_z_spin": ["N 0.61 -1.23 0.44 0.67", "C -0.61 1.23 -0.44 0.03", "N 0.49 0.64 -0.72 0.06", "N -0.67 2.62 -0.26 0.01", "N 1.78 -1.80 -0.08 0.04", "N -0.58 -1.78 -0.07 0.03", "N -1.82 0.50 -0.31 0.00"]}, "spin_on_all_atoms_by_element": {"HSE06": {"B": 0.13, "C": 0.03, "N": 0.83}, "DD-PBE0": {"B": 0.13, "C": 0.03, "N": 0.84}, "r²SCAN": {"B": 0.14, "C": 0.04, "N": 0.82}, "PBEsol": {"B": 0.17, "C": 0.04, "N": 0.79}}, "isotopes": {"¹⁴N": {"I": "1", "γ/2π_MHz/T": 3.078, "Q_barn": 0.02044, "natural_abundance_percent": 99.632, "tests_on_radicals": {"with s-like spin": {"all_electron_a_in_HSE06_MHz": 127, "VASP's_error_percent": {"HSE06": 2, "r²SCAN": 13, "PBEsol": 5}}, "with pure p spin": {"all_electron_a_in_HSE06_MHz": 26.2, "VASP's_error_percent": {"HSE06": 6, "r²SCAN": 67, "PBEsol": 22}}, "VASP's_error_in_b_in_HSE06_percent": 3}}, "¹³C": {"I": "1/2", "γ/2π_MHz/T": 10.708, "natural_abundance_percent": 1.07, "tests_on_radicals": {"with s-like spin": {"all_electron_a_in_HSE06_MHz": 288, "VASP's_error_percent": {"HSE06": 1, "r²SCAN": 9, "PBEsol": 5}}, "with pure p spin": {"all_electron_a_in_HSE06_MHz": 83.2, "VASP's_error_percent": {"HSE06": 5, "r²SCAN": 40, "PBEsol": 19}}, "VASP's_error_in_b_in_HSE06_percent": 3}}, "¹¹B": {"I": "3/2", "γ/2π_MHz/T": 13.663, "Q_barn": 0.04059, "natural_abundance_percent": 80.1, "tests_on_radicals": {"with s-like spin": {"all_electron_a_in_HSE06_MHz": 375, "VASP's_error_percent": {"HSE06": 1, "r²SCAN": 2, "PBEsol": 4}}, "with pure p spin": {"all_electron_a_in_HSE06_MHz": -22.0, "VASP's_error_percent": {"HSE06": 99, "r²SCAN": -81, "PBEsol": 5}}, "VASP's_error_in_b_in_HSE06_percent": 2}}}, "about_the_shells": "No symmetry was imposed on the runs. The approximate point group has those of the crystal's operations that keep the nearby atoms within 0.07 Å (0.2 Å in a flexible network, if its bonds match), and the main spins and their couplings within 15%, in HSE06 or on a mesh if one was run. Spins and tensors are averaged over it, since the supercell and its k-point often have less symmetry than the defect. Where they split like nuclei by more than that, the group found is too low. A shell is the nuclei of one element that lie about as far from the defect's middle and whose principal values match within about 5% of the largest, by symmetry or by chance. Its values are their mean, and its place, neighbours and axis are those of one of them. Only the defect's own atoms, those with the most spin and the most strongly coupled are given, and none that lies nearly as close to the defect's image in the next cell. The values are for one frozen structure, whose spin can be gathered on fewer atoms than ESR finds. A real centre that hops or tunnels between like distortions shows their average, and one on another of the host's sites may differ.", "approximate_point_group": "C1", "shells": [{"nucleus": "¹⁴N", "count": 1, "role": "the defect's own and the one with the most spin in HSE06", "place_Å": "0.61 -1.23 0.44", "neighbours": "2 N at 1.40 to 1.41 Å", "spin_on_each_atom": {"HSE06": 0.669, "DD-PBE0": 0.674, "r²SCAN": 0.649, "PBEsol": 0.567}, "spin_in_its_sphere_in_HSE06": {"s": 0.023, "p": 0.499}, "isotropic_a_MHz": {"HSE06": 42.6, "DD-PBE0": 43.0, "r²SCAN": 62.3, "PBEsol": 24.2}, "core's_part_of_a_in_HSE06_MHz": -40.4, "axial_b_MHz": {"HSE06": 40.8, "DD-PBE0": 41.1, "r²SCAN": 40.8, "PBEsol": 34.0}, "principal_values_in_HSE06_MHz": [124, 2.55, 1.02], "axis_of_b_in_HSE06": "0.00 0.73 -0.69", "quadrupole_coupling_eQVzz/h_MHz": {"HSE06": 4.51, "DD-PBE0": 4.51, "r²SCAN": 4.47, "PBEsol": 4.31}, "η_in_HSE06": 0.36}, {"nucleus": "¹³C", "count": 1, "role": "the defect's own", "place_Å": "-0.61 1.23 -0.44", "from_the_nearest_atom_with_the_most_spin_Å": 2.89, "neighbours": "3 N at 1.28 to 1.42 Å", "spin_on_each_atom": {"HSE06": 0.032, "DD-PBE0": 0.032, "r²SCAN": 0.038, "PBEsol": 0.04}, "spin_in_its_sphere_in_HSE06": {"s": 0.001, "p": 0.019}, "isotropic_a_MHz": {"HSE06": 4.49, "DD-PBE0": 4.44, "r²SCAN": 9.13, "PBEsol": 5.31}, "core's_part_of_a_in_HSE06_MHz": -4.38, "axial_b_MHz": {"HSE06": 3.59, "DD-PBE0": 3.57, "r²SCAN": 4.62, "PBEsol": 4.41}, "principal_values_in_HSE06_MHz": [11.7, 1.69, 0.1], "axis_of_b_in_HSE06": "-0.05 -0.15 0.99"}, {"nucleus": "¹⁴N", "count": 1, "place_Å": "0.49 0.64 -0.72", "from_the_nearest_atom_with_the_most_spin_Å": 2.21, "neighbours": "1 C at 1.28 Å and 1 B at 1.44 Å", "spin_on_each_atom": {"HSE06": 0.058, "DD-PBE0": 0.057, "r²SCAN": 0.063, "PBEsol": 0.086}, "spin_in_its_sphere_in_HSE06": {"s": 0.011, "p": 0.036}, "isotropic_a_MHz": {"HSE06": 33.9, "DD-PBE0": 33.7, "r²SCAN": 35.8, "PBEsol": 36.3}, "core's_part_of_a_in_HSE06_MHz": -2.17, "axial_b_MHz": {"HSE06": 3.66, "DD-PBE0": 3.6, "r²SCAN": 4.01, "PBEsol": 4.39}, "principal_values_in_HSE06_MHz": [41.3, 30.8, 29.8], "axis_of_b_in_HSE06": "0.04 1.00 0.03", "quadrupole_coupling_eQVzz/h_MHz": {"HSE06": -4.1, "DD-PBE0": -4.12, "r²SCAN": -3.98, "PBEsol": -3.59}, "η_in_HSE06": 0.21}, {"nucleus": "¹¹B", "count": 1, "place_Å": "1.83 -3.23 -0.19", "from_the_nearest_atom_with_the_most_spin_Å": 2.42, "neighbours": "3 N at 1.43 to 1.44 Å", "spin_on_each_atom": {"HSE06": 0.017, "DD-PBE0": 0.017, "r²SCAN": 0.018, "PBEsol": 0.018}, "spin_in_its_sphere_in_HSE06": {"s": 0.004, "p": 0.011}, "isotropic_a_MHz": {"HSE06": 17.1, "DD-PBE0": 17.2, "r²SCAN": 18.3, "PBEsol": 15.8}, "core's_part_of_a_in_HSE06_MHz": -1.56, "axial_b_MHz": {"HSE06": 2.77, "DD-PBE0": 2.77, "r²SCAN": 2.85, "PBEsol": 2.59}, "principal_values_in_HSE06_MHz": [22.7, 15.0, 13.8], "axis_of_b_in_HSE06": "-0.12 0.85 0.52", "quadrupole_coupling_eQVzz/h_MHz": {"HSE06": 3.62, "DD-PBE0": 3.64, "r²SCAN": 3.64, "PBEsol": 3.32}, "η_in_HSE06": 0.05}, {"nucleus": "¹¹B", "count": 1, "place_Å": "-1.79 -0.98 -0.21", "from_the_nearest_atom_with_the_most_spin_Å": 2.5, "neighbours": "3 N at 1.46 to 1.48 Å", "spin_on_each_atom": {"HSE06": 0.046, "DD-PBE0": 0.046, "r²SCAN": 0.051, "PBEsol": 0.059}, "spin_in_its_sphere_in_HSE06": {"s": 0.004, "p": 0.025}, "isotropic_a_MHz": {"HSE06": 13.4, "DD-PBE0": 13.5, "r²SCAN": 16.8, "PBEsol": 12.9}, "core's_part_of_a_in_HSE06_MHz": -4.37, "axial_b_MHz": {"HSE06": 3.09, "DD-PBE0": 3.05, "r²SCAN": 3.52, "PBEsol": 3.97}, "principal_values_in_HSE06_MHz": [19.6, 11.7, 9.03], "axis_of_b_in_HSE06": "-0.57 0.27 0.78", "quadrupole_coupling_eQVzz/h_MHz": {"HSE06": 3.29, "DD-PBE0": 3.32, "r²SCAN": 3.26, "PBEsol": 2.89}, "η_in_HSE06": 0.1}, {"nucleus": "¹¹B", "count": 1, "place_Å": "-0.64 -3.22 -0.17", "from_the_nearest_atom_with_the_most_spin_Å": 2.42, "neighbours": "3 N at 1.43 to 1.44 Å", "spin_on_each_atom": {"HSE06": 0.013, "DD-PBE0": 0.013, "r²SCAN": 0.013, "PBEsol": 0.012}, "spin_in_its_sphere_in_HSE06": {"s": 0.003, "p": 0.008}, "isotropic_a_MHz": {"HSE06": 14.7, "DD-PBE0": 14.8, "r²SCAN": 15.6, "PBEsol": 13.4}, "core's_part_of_a_in_HSE06_MHz": -1.1, "axial_b_MHz": {"HSE06": 2.3, "DD-PBE0": 2.31, "r²SCAN": 2.33, "PBEsol": 2.07}, "principal_values_in_HSE06_MHz": [19.3, 13.0, 11.8], "axis_of_b_in_HSE06": "0.18 0.87 0.46", "quadrupole_coupling_eQVzz/h_MHz": {"HSE06": 3.61, "DD-PBE0": 3.63, "r²SCAN": 3.63, "PBEsol": 3.32}, "η_in_HSE06": 0.06}, {"nucleus": "¹¹B", "count": 1, "place_Å": "3.01 -1.00 -0.21", "from_the_nearest_atom_with_the_most_spin_Å": 2.49, "neighbours": "3 N at 1.45 to 1.47 Å", "spin_on_each_atom": {"HSE06": 0.032, "DD-PBE0": 0.031, "r²SCAN": 0.033, "PBEsol": 0.037}, "spin_in_its_sphere_in_HSE06": {"s": 0.003, "p": 0.016}, "isotropic_a_MHz": {"HSE06": 12.2, "DD-PBE0": 12.2, "r²SCAN": 13.9, "PBEsol": 12.3}, "core's_part_of_a_in_HSE06_MHz": -2.61, "axial_b_MHz": {"HSE06": 2.31, "DD-PBE0": 2.3, "r²SCAN": 2.53, "PBEsol": 2.54}, "principal_values_in_HSE06_MHz": [16.8, 11.0, 8.72], "axis_of_b_in_HSE06": "0.72 0.28 0.64", "quadrupole_coupling_eQVzz/h_MHz": {"HSE06": 3.47, "DD-PBE0": 3.49, "r²SCAN": 3.46, "PBEsol": 3.13}, "η_in_HSE06": 0.09}, {"nucleus": "¹⁴N", "count": 1, "place_Å": "1.78 -1.80 -0.08", "from_the_nearest_atom_with_the_most_spin_Å": 1.4, "neighbours": "1 N at 1.40 Å and 2 B at 1.43 to 1.47 Å", "spin_on_each_atom": {"HSE06": 0.043, "DD-PBE0": 0.043, "r²SCAN": 0.042, "PBEsol": 0.05}, "spin_in_its_sphere_in_HSE06": {"s": -0.001, "p": 0.015}, "isotropic_a_MHz": {"HSE06": -3.53, "DD-PBE0": -3.59, "r²SCAN": -0.56, "PBEsol": -3.6}, "core's_part_of_a_in_HSE06_MHz": -1.63, "axial_b_MHz": {"HSE06": 2.6, "DD-PBE0": 2.59, "r²SCAN": 2.48, "PBEsol": 2.63}, "principal_values_in_HSE06_MHz": [-6.59, -5.67, 1.67], "axis_of_b_in_HSE06": "0.01 -0.50 0.87", "quadrupole_coupling_eQVzz/h_MHz": {"HSE06": 3.76, "DD-PBE0": 3.78, "r²SCAN": 3.79, "PBEsol": 3.5}, "η_in_HSE06": 0.41}], "agreement_between_methods": {"about": "Each is against HSE06. The overlap is 1 − Σ|s − s′|/Σ(|s| + |s′|) over all atoms, and is 1 where their spins are the same. The counts and the mean are over the shells above that have a principal value of 5 MHz or more in HSE06, and the mean is of the changes' sizes, in the principal value whose axis lies nearest to that of HSE06's largest. DD-PBE0 has nearly HSE06's share of exact exchange in this host, so their agreement is little test.", "DD-PBE0": {"overlap_of_the_atoms'_spins": 0.99, "shells_with_the_same_sign_of_a": "8 of 8", "same_strongest_shell": true, "mean_change_in_the_largest_principal_value_percent": 1}, "r²SCAN": {"overlap_of_the_atoms'_spins": 0.97, "shells_with_the_same_sign_of_a": "8 of 8", "same_strongest_shell": true, "mean_change_in_the_largest_principal_value_percent": 21}, "PBEsol": {"overlap_of_the_atoms'_spins": 0.9, "shells_with_the_same_sign_of_a": "8 of 8", "same_strongest_shell": true, "mean_change_in_the_largest_principal_value_percent": 10}}, "host_crystal": {"space_group": "P6_3/mmc", "primitive_cell_Å": ["2.5040 0.0000 0.0000", "-1.2520 2.1685 0.0000", "0.0000 0.0000 6.6610"], "supercell_matrix": [[-2, 3, -1], [-2, 3, 1], [5, 3, -1]], "nearest_image_Å": 12.8}, "run_times": ["a rough start in PBEsol or PBEsol+U, an HSE06 relaxation, and the couplings in HSE06 and then in the three other methods, in VASP (168 atoms): 2,232 s on 16 vCPUs (AMD EPYC)."]}